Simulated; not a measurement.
{"formula": "SrCa5Mg6", "space_group": "Cmmm", "property": "relaxed structure and formation energy", "method": {"name": "r²SCAN", "program": "dft", "known_error": "On alloys and other crystals with few anions or none in our tests, it missed measured formation enthalpies by 0.05 eV per atom and volumes by 1.5% on average. Its competing phases and elements may have used any of our builds. Put on one zero, their energies agreed within 0.13 meV per atom in nine of ten, but about one magnetic run in fifty ended in another state."}, "notes": ["A learned potential took the relaxation's first steps, and DFT finished it. No distortion of lower symmetry was looked for, except any that an order of spins or orbitals brings, so the crystal may be unstable against one.", "The hull is built from a list of measured and predicted phases of these elements, in the same method. Most of those were relaxed by a learned potential and then loosely by DFT, which in a few left the potential's cell as it was.", "The states at the Fermi level are averaged over about 0.1 eV.", "A label such as Ca1 counts that element's sites, in the structure's order.", "The formation energy is relative to fcc Sr (ferromagnetic in r²SCAN, unlike the real metal; the moments lower that metal by about 8 meV per Sr atom), fcc Ca and hcp Mg.", "Our list of phases has no other structure of this formula, so none was compared."], "structure": {"cell": {"a": 5.661, "b": 16.987, "c": 8.05}, "sites": [["Sr", "2a", 0, 0, 0], ["Ca", "2d", 0, 0, 0.5], ["Ca", "4i", 0, 0.3328, 0], ["Ca", "4j", 0, 0.3355, 0.5], ["Mg", "4l", 0, 0.5, 0.2579], ["Mg", "8n", 0, 0.1705, 0.2579]], "relaxed_in": "r²SCAN", "before_relaxation": {"source": "a calculated one from the Alexandria database", "space_group": "Cmmm", "cell": {"a": 5.672, "b": 16.932, "c": 8.002}, "sites": [["Sr", "2a", 0, 0, 0], ["Ca", "2d", 0, 0, 0.5], ["Ca", "4i", 0, 0.333, 0], ["Ca", "4j", 0, 0.3356, 0.5], ["Mg", "4l", 0, 0.5, 0.2579], ["Mg", "8n", 0, 0.1711, 0.2575]]}}, "values": {"formation_energy_eV_per_atom": -0.069, "energy_above_hull_meV_per_atom": 31, "cohesive_energy_eV_per_atom": 1.94, "band_gap_eV": 0.0, "states_at_fermi_level_per_eV_per_atom": 0.79, "unenhanced_sommerfeld_coefficient_mJ_per_K2_per_mol_of_atoms": 1.86, "density_g_per_cm3": 1.86, "volume_Å3_per_atom": 32.26, "magnetic_order": "none", "dimensions_of_bonding": 3, "is_polar": false, "nearest_neighbours_Å": {"Ca–Mg": 3.41, "Sr–Mg": 3.51}, "neighbours": {"Sr": "8 Mg (4 at 3.51 and 4 at 3.56 Å) and 6 Ca (4 at 4.01 and 2 at 4.03 Å)", "Ca1": "8 Mg (4 at 3.44 and 4 at 3.49 Å), 4 Ca at 3.98 Å and 2 Sr at 4.03 Å", "Ca2": "8 Mg (2 at 3.45, 4 at 3.51 and 2 at 3.52 Å), 4 Ca (2 at 3.99 and 2 at 4.03 Å) and 2 Sr at 4.01 Å", "Ca3": "8 Mg (4 at 3.41 and 4 at 3.44 Å) and 6 Ca (2 at 3.98, 2 at 4.03 and 2 at 4.06 Å)", "Mg1": "6 Ca (2 at 3.41, 2 at 3.44 and 2 at 3.52 Å) and 2 Sr at 3.51 Å", "Mg2": "7 Ca at 3.41 to 3.51 Å and 1 Sr at 3.56 Å"}, "shortest_distances_of_other_pairs_Å": {"Mg–Mg": 3.9}, "lowest_mixture_of_other_formulas": [{"formula": "CaMg2", "space_group": "P6_3/mmc", "share_of_atoms": 0.75, "formation_energy_eV_per_atom": -0.131, "structure_is_from": "the Materials Project"}, {"formula": "Sr2Ca", "space_group": "P-3m1", "share_of_atoms": 0.125, "formation_energy_eV_per_atom": -0.01, "structure_is_from": "our own calculations"}, {"formula": "Ca", "share_of_atoms": 0.125}], "energy_above_that_mixture_meV_per_atom": 31}, "notes_on_the_results": {"notes": ["The relaxed crystal is itself among the listed phases, one from Alexandria.", "No lower state came from starting with parallel or opposed spins."]}, "run_times": {"relaxation_and_ground_state": ["The learned potential PET-MAD, first guess at the structure, which DFT may not use (12 atoms): 11 s on 4 vCPUs (AMD EPYC).", "r²SCAN single point, 10 runs (12 atoms): from 17 s (96 k-points, light settings) to 37 s (96 k-points, spin-polarised, light settings) on 4 vCPUs (AMD EPYC), summing to 4.0 min.", "r²SCAN relaxation, 2 runs (12 atoms, 5 steps): 11 s (120 k-points) and 17 s (216 k-points) on 16 vCPUs (AMD EPYC).", "r²SCAN single point with band energies (12 atoms, 144 k-points, bands at 118 k-points): 15 s on 16 vCPUs (AMD EPYC).", "Together these used 28 vCPU-minutes."]}}